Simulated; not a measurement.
{"formula": "Sr2Au4ZnIn3", "space_group": "P-4m2", "property": "optical response and colour of a metal", "method": {"name": "r²SCAN", "program": "dft", "known_error": "In our tests on 21 metals, its reflectance near 633 nm missed the measured one by 4 percentage points in the median, but by 19 to 28 in copper, TiN and AuAl₂, and in an earlier test by 38 in VN."}, "notes": ["The spectrum is that of independent particles, without local fields or spin–orbit coupling. The free electrons' damping isn't calculated, but taken as 0.1 eV. The transitions between bands are smeared by 0.1 eV, and their lifetimes, which would smooth peaks and dips, are left out.", "A reflectance is a flat surface's at normal incidence, and the colour is that of its mirror reflection in daylight. They and ε are means over polarisations. The film is free-standing and has that mean ε, and the sunlight is AM1.5G. The sphere is far smaller than the wavelength, and a value for a range is a mean over photon energy.", "r²SCAN puts the filled d bands of Au too high, so any transitions from them begin too low, in a true metal by some tenths of an eV.", "The lowest plasmon is taken as the first energy at which ε₁ rises through zero with an ε₂ under 2, or under 5 if that zero is sharp. The strongest peak of energy loss can lie far higher. Over 8 eV ε₁ often grazes zero, so the plasmon can be many eV wide, and another zero could have counted. Its energy hasn't been tested against measurement."], "values": {"unscreened_plasma_energy_of_free_electrons_eV": 4.96, "least_unscreened_plasma_energy_over_polarisations_eV": 4.3, "polarisation_of_plasmon_and_onset": "across c", "lowest_plasmon_eV": 8.18, "interband_onset_eV": null, "reflectance_percent": {"450 nm": 68, "550 nm": 70, "633 nm": 72, "650 nm": 72}, "permittivity_at_633_nm": {"ε1": -16, "ε2": 18}, "interband_ε2": {"0.5 eV": 66, "0.75 eV": 34, "1 eV": 32, "1.25 eV": 30, "1.5 eV": 27, "2 eV": 16, "3 eV": 5.5, "5 eV": 5.2}, "plasmonic_quality_−ε1/ε2_at_633_nm": 0.88, "colour_CIELAB": {"L*": 87, "a*": 0, "b*": 3, "C*": 3}, "sunlight_absorbed_by_an_opaque_piece_percent": 30, "daylight_through_a_10_nm_film_percent": 28, "width_of_hyperbolic_range_eV": 0.0, "absorption_of_a_small_sphere_in_water_um2_per_um3": {"400 to 700 nm": 24, "700 to 1350 nm": 4.5}, "mean_interband_ε2_from_800_to_2500_nm": 34}, "structure": {"cell": {"a": 4.744, "c": 10.806}, "sites": [["Sr", "2g", 0, 0.5, 0.2483], ["Au", "1a", 0, 0, 0], ["Au", "1b", 0.5, 0.5, 0], ["Au", "2g", 0, 0.5, 0.621], ["Zn", "1c", 0.5, 0.5, 0.5], ["In", "1d", 0, 0, 0.5], ["In", "2g", 0, 0.5, 0.8711]], "relaxed_in": "r²SCAN", "starting_structure": "a calculated one from the Alexandria database"}, "ground_state": {"method": "r²SCAN", "program": "dft", "energy_above_hull_meV_per_atom": 42, "magnetic_order": "none"}, "notes_on_the_results": {"notes": ["The free electrons' plasma energy is 4.96 eV (5.3 across c and 4.3 along c). The plasmon is given for light polarised across c, where the crystal conducts best. That polarisation's ε₁ first rises through zero at 4.28 eV, but with an ε₂ of 4.6 that is too damped to count as a plasmon. With such a loss a zero counts only if its width is under a fifth of its energy, and this one's width is more than that energy. The lowest zero that is sharp, or has little loss, is the plasmon at 8.18 eV.", "Up to 8 eV, the mean ε₂ of the transitions between bands has a local peak of 5.7 at 4.6 eV. For light polarised across c, the ε₂ of the transitions between bands is already over 1 at 0.3 eV, the lowest energy that is looked at, so no onset is given. A clear window, in which it stays under 1 just above the plasmon, is looked for only where the plasmon lies under 5 eV.", "Between 0.5 and 5 eV, a small sphere of it in water absorbs with its most prominent peak at 3.53 eV, where its cross-section for each volume is 84 μm² per μm³ and ε is −3.4 + 4.0i for the polarisation that absorbs most. The sphere's plasmon needs ε₁ near −3.5 and a small ε₂.", "From 3.63 eV to 4.27 eV, ε₁ is negative for one polarisation and positive for another, and that is the widest of several such stretches. But to count as hyperbolic it has to be larger in size than ε₂ in both, and no such range is 0.05 eV wide. Within that stretch it comes nearest at 4.11 eV, where ε is −0.77 + 3.8i across c and 0.99 + 4.8i along c."]}, "run_times": {"this_property": ["r²SCAN single point with independent-particle optics (10 atoms, 256 k-points, 128-point k-mesh for the optics, 156 bands, k·p interpolation between the k-points): 2.4 min on 4 vCPUs (AMD EPYC)."]}}